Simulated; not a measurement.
{"formula": "MnCo2Zn", "space_group": "P4/mmm", "property": "magnetic moments under pressure", "method": {"name": "r²SCAN, from cells of slightly less and more volume with the shape and atoms relaxed, at 0 K", "program": "dft", "known_error": "In our tests of r²SCAN on three strongly magnetic metals, the net moment's fall with pressure was within 12% of the measured one in two of them, but three times too small in YFe₂, and in 29 crystals whose d ln m/d ln V was 1 or more, another meta-GGA found no magnetic order in half, and typically differed by a factor of two in the rest."}, "notes": ["The remaining notes are on the crystal's structure and ground state.", "r²SCAN puts the magnetic metals Cr, Fe and Co too low in energy beside many of their compounds, so one that has been made can seem unstable, most of all where that element is among its competing phases.", "r²SCAN can give a metal moments that are too large, or that the real one lacks, and can choose the wrong order."], "caution": "The crystal's structure or ground state is in some doubt; see the notes after the results.", "values": {"log_moment_slope_with_log_volume": 1.87, "hydrostatic_bulk_modulus_GPa": 147}, "structure": {"cell": {"a": 2.87, "c": 5.625}, "sites": [["Mn", "1a", 0, 0, 0], ["Co", "2h", 0.5, 0.5, 0.2437], ["Zn", "1b", 0, 0, 0.5]], "relaxed_in": "r²SCAN", "starting_structure": "a calculated one from the Alexandria database"}, "ground_state": {"method": "r²SCAN", "program": "dft", "energy_above_hull_meV_per_atom": 138, "magnetic_order": "antiferromagnetic", "kind_of_order_is_decided_in_this_method": false}, "notes_on_the_results": {"notes": ["With 2% less and more volume (steps of 0.02 in ln V), and the shape and atoms relaxed, in the same magnetic order, the pressure changes by +3.20 and −2.69 GPa, which is a bulk modulus of 147 GPa. Each 1% of volume changes a by 0.34% and c by 0.31%.", "The integral of the spin density's size, which is 1.44 μB per atom, changes by −3.35% when squeezed and by +4.15% when stretched, so d ln m/d ln V is 1.87.", "The remaining notes are on the crystal's structure and ground state.", "The magnetic order is undecided, since the lowest states are too close to rank with confidence."]}, "run_times": {"this_property": ["r²SCAN relaxation in a fixed cell, 5 runs (8 atoms, 864 k-points, spin-polarised, 3 steps): 16 to 20 s each on 16 vCPUs (Intel Xeon), summing to 88 s."]}}